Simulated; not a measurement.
{"formula": "Pd8CuGa2", "space_group": "Immm", "property": "optical response and colour of a metal", "method": {"name": "r²SCAN", "program": "dft", "known_error": "In our tests on 21 metals, its reflectance near 633 nm missed the measured one by 4 percentage points in the median, but by 19 to 28 in copper, TiN and AuAl₂, and in an earlier test by 38 in VN."}, "notes": ["The spectrum is that of independent particles, without local fields or spin–orbit coupling. The free electrons' damping isn't calculated, but taken as 0.1 eV. The transitions between bands are smeared by 0.1 eV, and their lifetimes, which would smooth peaks and dips, are left out.", "A reflectance is a flat surface's at normal incidence, and the colour is that of its mirror reflection in daylight. They and ε are means over polarisations. The film is free-standing and has that mean ε, and the sunlight is AM1.5G. The sphere is far smaller than the wavelength, and a value for a range is a mean over photon energy.", "The lowest plasmon is taken as the first energy at which ε₁ rises through zero with an ε₂ under 2, or under 5 if that zero is sharp."], "structure": {"cell": {"a": 4.053, "b": 6.939, "c": 11.562}, "sites": [["Pd", "4g", 0, 0.307, 0], ["Pd", "4i", 0, 0, 0.1439], ["Pd", "8l", 0, 0.2215, 0.3412], ["Cu", "2b", 0, 0.5, 0.5], ["Ga", "4j", 0.5, 0, 0.3052]], "relaxed_in": "r²SCAN", "starting_structure": "a calculated one from the Alexandria database"}, "values": {"unscreened_plasma_energy_of_free_electrons_eV": 4.14, "polarisation_of_plasmon_and_onset": "none, as they are those of the mean ε", "lowest_plasmon_eV": null, "interband_onset_eV": null, "reflectance_percent": {"450 nm": 57, "550 nm": 61, "633 nm": 63, "650 nm": 63}, "permittivity_at_633_nm": {"ε1": -8.3, "ε2": 20}, "interband_ε2": {"0.5 eV": 89, "0.75 eV": 59, "1 eV": 42, "1.25 eV": 31, "1.5 eV": 27, "2 eV": 19, "3 eV": 11, "5 eV": 5.2}, "plasmonic_quality_−ε1/ε2_at_633_nm": 0.42, "colour_CIELAB": {"L*": 82, "a*": 0, "b*": 4, "C*": 4}, "sunlight_absorbed_by_an_opaque_piece_percent": 35, "daylight_through_a_10_nm_film_percent": 24, "width_of_hyperbolic_range_eV": 0.0, "absorption_of_a_small_sphere_in_water_um2_per_um3": {"400 to 700 nm": 18, "700 to 1350 nm": 4.5}, "mean_interband_ε2_from_800_to_2500_nm": 47}, "ground_state": {"method": "r²SCAN", "program": "dft", "energy_above_hull_meV_per_atom": 43, "magnetic_order": "none"}, "notes_on_the_results": {"notes": ["The mean ε₁ first rises through zero at 6.73 eV, but with an ε₂ of 3.5 that is too damped to count as a plasmon. With such a loss a zero counts only if its width is under a fifth of its energy, and this one's width is 6.63 eV. The mean ε has no plasmon up to 24 eV.", "The mean ε₂ of the transitions between bands is already over 1 at 0.3 eV, the lowest energy that is looked at, so no onset is given.", "At 633 nm, depending on the polarisation, it reflects 61% along a, 63% along b and 65% along c, a contrast of 4 points.", "The absorption of a small sphere of it in water has no strong, clear peak between 0.5 and 5 eV, but rises to 84 μm² per μm³ by 5 eV. The sphere's plasmon needs ε₁ near −3.5 and a small ε₂.", "From 6.69 eV to 6.79 eV, ε₁ is negative for one polarisation and positive for another, and that is the widest of several such stretches. But to count as hyperbolic it has to be larger in size than ε₂ in both, and no such range is 0.05 eV wide. Within that stretch it comes nearest at 6.74 eV, where ε is 0.02 + 3.4i along a, 0.06 + 3.5i along b and −0.05 + 3.6i along c."]}, "run_times": {"this_property": ["r²SCAN single point with independent-particle optics (11 atoms, 432 k-points, 186 bands, k·p interpolation between the k-points): 4.8 min on 4 vCPUs (Intel Xeon)."]}}